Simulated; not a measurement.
{"formula": "Sc2RuSn", "space_group": "P4/mmm", "property": "optical response and colour of a metal", "method": {"name": "r²SCAN", "program": "dft", "known_error": "In our tests on 21 metals, its reflectance near 633 nm missed the measured one by 4 percentage points in the median, but by 19 to 28 in copper, TiN and AuAl₂, and in an earlier test by 38 in VN."}, "notes": ["The spectrum is that of independent particles, without local fields or spin–orbit coupling. The free electrons' damping isn't calculated, but taken as 0.1 eV. The transitions between bands are smeared by 0.1 eV, and their lifetimes, which would smooth peaks and dips, are left out.", "A reflectance is a flat surface's at normal incidence, and the colour is that of its mirror reflection in daylight. They and ε are means over polarisations. The film is free-standing and has that mean ε, and the sunlight is AM1.5G. The sphere is far smaller than the wavelength, and a value for a range is a mean over photon energy. The dip is the lowest clear local minimum from 390 to 750 nm, and its place is only rough.", "The lowest plasmon is taken as the first energy at which ε₁ rises through zero with an ε₂ under 2, or under 5 if that zero is sharp. The strongest peak of energy loss can lie far higher. Over 8 eV ε₁ often grazes zero, so the plasmon can be many eV wide, and another zero could have counted. Its energy hasn't been tested against measurement."], "values": {"unscreened_plasma_energy_of_free_electrons_eV": 4.02, "least_unscreened_plasma_energy_over_polarisations_eV": 3.82, "polarisation_of_plasmon_and_onset": "along c", "lowest_plasmon_eV": 13.19, "interband_onset_eV": null, "reflectance_percent": {"450 nm": 49, "550 nm": 51, "633 nm": 57, "650 nm": 58}, "permittivity_at_633_nm": {"ε1": -0.81, "ε2": 23}, "dip_in_reflectance": {"wavelength_nm": 480, "reflectance_percent": 49}, "interband_ε2": {"0.5 eV": 42, "0.75 eV": 27, "1 eV": 26, "1.25 eV": 36, "1.5 eV": 34, "2 eV": 22, "3 eV": 19, "5 eV": 9.4}, "plasmonic_quality_−ε1/ε2_at_633_nm": 0.04, "colour_CIELAB": {"L*": 77, "a*": 3, "b*": 2, "C*": 4}, "sunlight_absorbed_by_an_opaque_piece_percent": 43, "daylight_through_a_10_nm_film_percent": 22, "width_of_hyperbolic_range_eV": 0.0, "absorption_of_a_small_sphere_in_water_um2_per_um3": {"400 to 700 nm": 13, "700 to 1350 nm": 3.9}, "mean_interband_ε2_from_800_to_2500_nm": 31}, "structure": {"cell": {"a": 3.227, "c": 7.58}, "sites": [["Sc", "2g", 0, 0, 0.2034], ["Ru", "1c", 0.5, 0.5, 0], ["Sn", "1d", 0.5, 0.5, 0.5]], "relaxed_in": "r²SCAN", "starting_structure": "a calculated one from the Alexandria database"}, "ground_state": {"method": "r²SCAN", "program": "dft", "energy_above_hull_meV_per_atom": 34, "magnetic_order": "none"}, "notes_on_the_results": {"notes": ["The free electrons' plasma energy is 4.02 eV (3.8 across c and 4.4 along c). The plasmon is given for light polarised along c, where the crystal conducts best. That polarisation's ε₁ first rises through zero at 2.17 eV, but with an ε₂ of 11 that is too damped to count as a plasmon. The lowest zero that is sharp, or has little loss, is the plasmon at 13.19 eV.", "Up to 8 eV, the mean ε₂ of the transitions between bands has local peaks of 36 at 1.3 eV and 20 at 3.8 eV. For light polarised along c, the ε₂ of the transitions between bands is already over 1 at 0.3 eV, the lowest energy that is looked at, so no onset is given. A clear window, in which it stays under 1 just above the plasmon, is looked for only where the plasmon lies under 5 eV.", "At 633 nm, by axis, ε is 0.30 + 27i across c and −3.0 + 15i along c. Depending on the polarisation, it reflects 58% across c and 53% along c, a contrast of 5 points.", "The absorption of a small sphere of it in water has no strong, clear peak between 0.5 and 5 eV, but rises to 46 μm² per μm³ by 5 eV. The sphere's plasmon needs ε₁ near −3.5 and a small ε₂.", "From 0.71 eV to 2.17 eV, ε₁ is negative for one polarisation and positive for another, and that is the widest of several such stretches. But to count as hyperbolic it has to be larger in size than ε₂ in both, and no such range is 0.05 eV wide. Within that stretch it comes nearest at 0.79 eV, where ε is 8.7 + 20i across c and −19 + 46i along c."]}, "run_times": {"this_property": ["r²SCAN single point with independent-particle optics (4 atoms, 726 k-points, 363-point k-mesh for the optics, 66 bands, k·p interpolation between the k-points): 32 s on 4 vCPUs (AMD EPYC)."]}}